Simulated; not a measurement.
{"formula": "PbTi2O5", "space_group": "Pmmn", "property": "Bader charges", "method": {"name": "r²SCAN, with Bader's analysis of the density", "program": "our DFT code", "known_error": "In our tests on over 100 crystals, our DFT code's and VASP's mean charges of an element differed by 0.01 e in the median, and by about 0.3 e at most, in perchlorates, where our DFT code's match a calculation with all the electrons."}, "notes": ["Sites are numbered by element in the order of the structure's list, and are given only where an element's atoms differ by 0.05 e or more.", "A Bader charge is not an oxidation state: in a salt it's usually smaller, and in an alloy it also counts how the atoms share the space.", "Our own script averages the atoms' charges, and gives any maximum of the density on a bond between two like atoms of a non-metal or metalloid to those atoms.", "The values leave out spin–orbit coupling.", "The remaining notes are on the crystal's structure and ground state.", "The gap in r²SCAN is typically 20 to 30% too narrow, by our tests."], "values": {"mean_charges_e": {"Pb": 1.49, "Ti": 2.26, "O": -1.2}, "charges_of_unlike_sites_e": {"O1": -1.25, "O2": -1.28, "O3": -1.09}, "mean_basin_volumes_Å3": {"Pb": 20.2, "Ti": 7.8, "O": 14.9}}, "structure": {"origin_choice": 2, "cell": {"a": 3.744, "b": 11.586, "c": 5.072}, "sites": [["Pb", "2a", 0.25, 0.25, 0.1214], ["Ti", "4e", 0.25, 0.5954, 0.3965], ["O", "2b", 0.25, 0.75, 0.5317], ["O", "4e", 0.25, 0.0744, 0.4881], ["O", "4e", 0.25, 0.6158, 0.0638]], "relaxed_in": "r²SCAN", "starting_structure": "a calculated one, made by putting other elements into a structure from the Materials Project or the Crystallography Open Database and relaxing it with the learned potential PET-OMat"}, "ground_state": {"method": "r²SCAN", "program": "our DFT code", "energy_above_hull_meV_per_atom": 39, "magnetic_order": "none"}, "run_times": {"this_property": ["Our DFT code, r²SCAN single point with Bader charges (16 atoms, 160 k-points): 20 s on 4 vCPUs (AMD EPYC)."]}}